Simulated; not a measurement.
{"formula": "Co2GaGe", "space_group": "P4/mmm", "property": "Bader charges", "method": {"name": "r²SCAN, with Bader's analysis of the density", "program": "our DFT code", "known_error": "In our tests on over 100 crystals, our DFT code's and VASP's mean charges of an element differed by 0.01 e in the median, and by about 0.3 e at most, in perchlorates, where our DFT code's match a calculation with all the electrons."}, "notes": ["A Bader charge is not an oxidation state: in a salt it's usually smaller, and in an alloy it also counts how the atoms share the space.", "Our own script averages the atoms' charges, and gives any maximum of the density on a bond between two like atoms of a non-metal or metalloid to those atoms.", "Electrons between the atoms, as in an electride, count as an atom's unless the density has a maximum there.", "The remaining notes are on the crystal's structure and ground state.", "r²SCAN puts the magnetic metals Cr, Fe and Co too low in energy beside many of their compounds, so one that has been made can seem unstable, most of all where that element is among its competing phases.", "r²SCAN can give a metal moments that are too large, or that the real one lacks, and can choose the wrong order."], "values": {"mean_charges_e": {"Co": -0.22, "Ga": 0.41, "Ge": 0.03}, "mean_basin_volumes_Å3": {"Co": 11.4, "Ga": 11.2, "Ge": 13.1}}, "structure": {"cell": {"a": 4.051, "c": 2.872}, "sites": [["Co", "2e", 0, 0.5, 0.5], ["Ga", "1a", 0, 0, 0], ["Ge", "1c", 0.5, 0.5, 0]], "relaxed_in": "r²SCAN", "starting_structure": "a calculated one from the Alexandria database"}, "ground_state": {"method": "r²SCAN", "program": "our DFT code", "energy_above_hull_meV_per_atom": 90, "magnetic_order": "ferromagnetic"}, "run_times": {"this_property": ["Our DFT code, r²SCAN single point with Bader charges (4 atoms, 4,096 k-points, spin-polarised): 74 s on 4 vCPUs (AMD EPYC)."]}}